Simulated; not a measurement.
{"pair": "Hf–Ta", "atomic_numbers": [72, 73], "series": ["Short-range repulsion between Hf and another atom", "Short-range repulsion between Ta and another atom"], "about": "The energy of two neutral atoms as they're pushed together, over that of the separate atoms in the same method. It sets how an ion scatters and slows in plasma etching, sputtering and implantation. Each value is that of the lowest electronic state found with the nuclei at rest. A real collision can be too fast to stay in that state, and can eject electrons, and in a solid the neighbours change the last few eV.", "method": "All-electron calculations in PySCF, spin-unrestricted, with scalar relativity (spin-free X2C), Gaussian nuclei, density fitting and no spin–orbit coupling. The basis is Dyall's uncontracted all-electron triple-zeta one, to which we added even-tempered diffuse functions, and d and f functions in its gaps. It has no counterpoise correction. Of the functionals, r²SCAN is the main one, and only ωB97M-V has a term for dispersion.", "search": "At each distance r²SCAN searched the spins and the numbers of filled σ, π, δ and φ orbitals, in the like double-zeta basis, with real orbitals and the symmetry C2v. It moved one electron at a time, tried the neighbouring distances' configurations and orbitals, and tried opposite spins on the two atoms. The other methods ranked up to twelve of its configurations within 2 eV of its lowest, in that basis. Its own lowest few and each of theirs were then run in the triple-zeta basis, where each method gives its lowest. They all start from r²SCAN's orbitals, so they can miss a state that it puts higher or lacks, as where Hartree–Fock would part the two spins further, or slide into another of the same symmetry. No solution's stability was tested, so one may be a saddle point, and too high. For each free atom, up to eight within 2 eV were run in every method. A d-block atom was also run from every high-spin filling of its s and d orbitals, and of their hybrids. Under about 100 eV, Hartree–Fock then made a like search of its own for the pair, and gives the lower of its two results. MP2 and CCSD(T) weren't run on that search's states.", "formulas": "ZBL, Kr–C and Molière aren't calculations of this pair. They're the general screened Coulomb formulas that simulators of sputtering and implantation use, with the last two on Firsov's screening length, as in SDTrimSP's manual (Mutzke et al., report IPP 2019-02).", "numerical_checks": "A sample of 89 pairs was searched again, about twice as widely. Atoms with open d shells are the hardest to search, and there is one such atom in 39 of those pairs, and two in 14. Of the sample's 1845 distances, the second search was over 0.05 eV lower at 5 (at worst by 0.08 eV, for Mg–La at 2.2 Å, or 4% of its energy of 2.11 eV), and the first at 4 (at worst by 0.12 eV, for Br–Zr at 2 Å, or 7.1% of its energy of -1.67 eV). At 24 test geometries of 12 pairs, a much finer grid, exact integrals on the same density, and dropping fewer nearly dependent functions each moved r²SCAN's repulsion by at most 0.004 eV, and at most 0.7%.", "lab_check": "This sort of pair hasn't been checked against measurements, which we have only for pairs of noble gases. Pairs of noble gases missed our check against 26 curves of 14 pairs, which were fitted to the scattering of fast beams between 1954 and 1974, and mostly come from one review (Leonas, Sov. Phys. Usp. 15, 266 (1973)). At the middles of those curves, from 0.4 to 78 eV, r²SCAN's closest approach is off by a mean 5.4% (the mark was 5%, the signed mean is +3.7% and the worst 13%), CCSD(T)'s by 5.4% and the ZBL formula's by 9.7%. In its changes between pairs, of a mean 0.61 Å, r²SCAN is off by 21% (the mark was a third), with the right sign in 219 of the 222 over 0.1 Å.", "doubts": ["All the methods lack spin–orbit coupling, which is strong in Hf and Ta. In rough tests of six pairs with W, Pt, Pb or Bi (smeared r²SCAN without spin, in the double-zeta basis), it raised the repulsion by 8 to 48% at 2 to 5 eV, and moved it by up to 5% near 35 eV, and by at most 0.6% over 200 eV. So the last few eV are probably too low, and the free atom's spin needn't be the real one's."], "free_atoms_in_r²SCAN": {"Hf": {"spin": 2, "highest_filled_level_eV": -3.78}, "Ta": {"spin": 3, "highest_filled_level_eV": -4.72}}, "energies_eV": [{"distance_Å": 0.4, "r²SCAN": 9984.4, "LDA": 9967.7, "PBE0": 9978.4, "ωB97M-V": 9983.5, "Hartree–Fock": 9976.3, "ZBL": 11814.1, "Kr–C": 9962.9, "Molière": 12272.1}, {"distance_Å": 0.45, "r²SCAN": 6948.3, "LDA": 6935.3, "PBE0": 6944.8, "ωB97M-V": 6949.0, "Hartree–Fock": 6945.4, "ZBL": 8280.6, "Kr–C": 6875.3, "Molière": 8785.4}, {"distance_Å": 0.5, "r²SCAN": 4896.8, "LDA": 4885.2, "PBE0": 4894.4, "ωB97M-V": 4897.8, "Hartree–Fock": 4897.0, "ZBL": 5938.1, "Kr–C": 4854.2, "Molière": 6381.4}, {"distance_Å": 0.6, "r²SCAN": 2496.6, "LDA": 2488.3, "PBE0": 2495.3, "ωB97M-V": 2497.4, "Hartree–Fock": 2496.2, "ZBL": 3219.5, "Kr–C": 2552.8, "Molière": 3473.9}, {"distance_Å": 0.7, "r²SCAN": 1331.1, "LDA": 1325.0, "PBE0": 1330.3, "ωB97M-V": 1332.0, "Hartree–Fock": 1330.9, "ZBL": 1840.7, "Kr–C": 1415.2, "Molière": 1947.9}, {"distance_Å": 0.8, "r²SCAN": 748.3, "LDA": 743.2, "PBE0": 748.1, "ωB97M-V": 749.7, "Hartree–Fock": 750.7, "ZBL": 1095.3, "Kr–C": 814.0, "Molière": 1115.4}, {"distance_Å": 0.9, "r²SCAN": 431.9, "LDA": 427.5, "PBE0": 432.3, "ωB97M-V": 433.8, "Hartree–Fock": 437.3, "ZBL": 673.1, "Kr–C": 480.5, "Molière": 648.9}, {"distance_Å": 1.0, "r²SCAN": 254.6, "LDA": 250.9, "PBE0": 255.3, "ωB97M-V": 256.6, "Hartree–Fock": 261.1, "ZBL": 425.2, "Kr–C": 289.1, "Molière": 382.2}, {"distance_Å": 1.1, "r²SCAN": 153.1, "LDA": 149.8, "PBE0": 153.9, "ωB97M-V": 155.0, "Hartree–Fock": 160.0, "ZBL": 275.2, "Kr–C": 176.4, "Molière": 227.4}, {"distance_Å": 1.2, "r²SCAN": 93.12, "LDA": 90.16, "PBE0": 93.91, "ωB97M-V": 94.98, "Hartree–Fock": 100.3, "ZBL": 182.0, "Kr–C": 108.7, "Molière": 136.5}, {"distance_Å": 1.3, "r²SCAN": 56.58, "LDA": 53.82, "PBE0": 57.25, "ωB97M-V": 58.22, "Hartree–Fock": 63.45, "ZBL": 122.8, "Kr–C": 67.62, "Molière": 82.45}, {"distance_Å": 1.4, "r²SCAN": 33.52, "LDA": 30.93, "PBE0": 34.1, "ωB97M-V": 35.07, "Hartree–Fock": 40.13, "ZBL": 84.36, "Kr–C": 42.34, "Molière": 50.11}, {"distance_Å": 1.5, "r²SCAN": 19.17, "LDA": 16.73, "PBE0": 19.68, "ωB97M-V": 20.65, "Hartree–Fock": 25.39, "ZBL": 58.87, "Kr–C": 26.66, "Molière": 30.61}, {"distance_Å": 1.6, "r²SCAN": 10.38, "LDA": 8.07, "PBE0": 10.83, "ωB97M-V": 11.81, "Hartree–Fock": 15.75, "ZBL": 41.67, "Kr–C": 16.87, "Molière": 18.78}, {"distance_Å": 1.8, "r²SCAN": 1.123, "LDA": -0.857, "PBE0": 1.557, "ωB97M-V": 2.685, "Hartree–Fock": 6.101, "ZBL": 21.63, "Kr–C": 6.832, "Molière": 7.153}, {"distance_Å": 2.0, "r²SCAN": -1.87, "LDA": -3.745, "PBE0": -1.505, "ωB97M-V": -0.593, "Hartree–Fock": 2.236, "ZBL": 11.66, "Kr–C": 2.803, "Molière": 2.758}, {"distance_Å": 2.2, "r²SCAN": -3.039, "LDA": -4.527, "PBE0": -2.687, "ωB97M-V": -1.698, "Hartree–Fock": 0.894, "ZBL": 6.461, "Kr–C": 1.161, "Molière": 1.074}], "closest_approach": {"about": "The turning point of a head-on collision with that energy in the centre-of-mass frame, by interpolating each method's energies.", "values": [{"energy_eV": 1, "distance_Å": {"r²SCAN": 1.805, "LDA": 1.736, "PBE0": 1.825, "ωB97M-V": 1.877, "Hartree–Fock": 2.175, "ZBL": 2.873, "Kr–C": 2.234, "Molière": 2.215}, "formulas'_errors_in_%_of_r²SCAN's_distance": {"ZBL": 59.1, "Kr–C": 23.8, "Molière": 22.7}, "of_the_methods_but_Hartree–Fock": {"spread_in_%_of_r²SCAN's_distance": 7.8, "against_ZBL": "all stop the atoms closer together"}}, {"energy_eV": 3, "distance_Å": {"r²SCAN": 1.737, "LDA": 1.688, "PBE0": 1.75, "ωB97M-V": 1.788, "Hartree–Fock": 1.94, "ZBL": 2.47, "Kr–C": 1.985, "Molière": 1.982}, "formulas'_errors_in_%_of_r²SCAN's_distance": {"ZBL": 42.2, "Kr–C": 14.2, "Molière": 14.1}, "of_the_methods_but_Hartree–Fock": {"spread_in_%_of_r²SCAN's_distance": 5.8, "against_ZBL": "all stop the atoms closer together"}}, {"energy_eV": 10, "distance_Å": {"r²SCAN": 1.605, "LDA": 1.573, "PBE0": 1.612, "ωB97M-V": 1.627, "Hartree–Fock": 1.696, "ZBL": 2.051, "Kr–C": 1.715, "Molière": 1.73}, "formulas'_errors_in_%_of_r²SCAN's_distance": {"ZBL": 27.8, "Kr–C": 6.8, "Molière": 7.8}, "of_the_methods_but_Hartree–Fock": {"spread_in_%_of_r²SCAN's_distance": 3.4, "against_ZBL": "all stop the atoms closer together"}}, {"energy_eV": 30, "distance_Å": {"r²SCAN": 1.42, "LDA": 1.405, "PBE0": 1.424, "ωB97M-V": 1.43, "Hartree–Fock": 1.464, "ZBL": 1.699, "Kr–C": 1.474, "Molière": 1.504}, "formulas'_errors_in_%_of_r²SCAN's_distance": {"ZBL": 19.6, "Kr–C": 3.8, "Molière": 5.9}, "of_the_methods_but_Hartree–Fock": {"spread_in_%_of_r²SCAN's_distance": 1.7, "against_ZBL": "all stop the atoms closer together"}}, {"energy_eV": 100, "distance_Å": {"r²SCAN": 1.186, "LDA": 1.18, "PBE0": 1.187, "ωB97M-V": 1.189, "Hartree–Fock": 1.201, "ZBL": 1.354, "Kr–C": 1.218, "Molière": 1.262}, "formulas'_errors_in_%_of_r²SCAN's_distance": {"ZBL": 14.2, "Kr–C": 2.7, "Molière": 6.4}, "of_the_methods_but_Hartree–Fock": {"spread_in_%_of_r²SCAN's_distance": 0.8, "against_ZBL": "all stop the atoms closer together"}}, {"energy_eV": 300, "distance_Å": {"r²SCAN": 0.969, "LDA": 0.966, "PBE0": 0.969, "ωB97M-V": 0.97, "Hartree–Fock": 0.973, "ZBL": 1.08, "Kr–C": 0.993, "Molière": 1.046}, "formulas'_errors_in_%_of_r²SCAN's_distance": {"ZBL": 11.5, "Kr–C": 2.5, "Molière": 8.0}, "of_the_methods_but_Hartree–Fock": {"spread_in_%_of_r²SCAN's_distance": 0.4, "against_ZBL": "all stop the atoms closer together"}}, {"energy_eV": 1000, "distance_Å": {"r²SCAN": 0.749, "LDA": 0.748, "PBE0": 0.749, "ωB97M-V": 0.749, "Hartree–Fock": 0.749, "ZBL": 0.818, "Kr–C": 0.762, "Molière": 0.82}, "formulas'_errors_in_%_of_r²SCAN's_distance": {"ZBL": 9.3, "Kr–C": 1.8, "Molière": 9.5}, "of_the_methods_but_Hartree–Fock": {"spread_in_%_of_r²SCAN's_distance": 0.2, "against_ZBL": "all stop the atoms closer together"}}, {"energy_eV": 3000, "distance_Å": {"r²SCAN": 0.572, "LDA": 0.572, "PBE0": 0.572, "ωB97M-V": 0.572, "Hartree–Fock": 0.572, "ZBL": 0.612, "Kr–C": 0.574, "Molière": 0.625}, "formulas'_errors_in_%_of_r²SCAN's_distance": {"ZBL": 7.0, "Kr–C": 0.4, "Molière": 9.3}, "of_the_methods_but_Hartree–Fock": {"spread_in_%_of_r²SCAN's_distance": 0.1, "against_ZBL": "all stop the atoms closer together"}}]}, "momentum_transfer_cross_section": {"about": "The classical scattering integral of 1 − cos θ over the impact area, at that energy in the centre-of-mass frame, by our own quadrature. A calculated curve counts only where it's positive, so the pair's attraction is left out. The nuclear stopping is the energy that the moving atom loses to one at rest, integrated over the impact area, and so is that area times half its loss in a head-on collision. It's for the elements' mean masses, and leaves out electronic stopping.", "values": [{"energy_eV": 100, "area_Å²": {"r²SCAN": 4.98, "LDA": 4.93, "PBE0": 5.0, "ωB97M-V": 5.01, "ZBL": 6.58, "Kr–C": 5.21, "Molière": 5.53}, "formulas'_errors_in_%_of_r²SCAN's_area": {"ZBL": 32.0, "Kr–C": 4.6, "Molière": 11.0}, "nuclear_stopping": {"Hf on Ta": {"energy_in_the_laboratory_eV": 199, "eV_Å²": {"r²SCAN": 495.0, "ZBL": 653.0}}, "Ta on Hf": {"energy_in_the_laboratory_eV": 201, "eV_Å²": {"r²SCAN": 502.0, "ZBL": 662.0}}}}, {"energy_eV": 300, "area_Å²": {"r²SCAN": 3.39, "LDA": 3.37, "PBE0": 3.39, "ωB97M-V": 3.4, "ZBL": 4.24, "Kr–C": 3.54, "Molière": 3.88}, "formulas'_errors_in_%_of_r²SCAN's_area": {"ZBL": 25.3, "Kr–C": 4.6, "Molière": 14.7}, "nuclear_stopping": {"Hf on Ta": {"energy_in_the_laboratory_eV": 596, "eV_Å²": {"r²SCAN": 1010.0, "ZBL": 1260.0}}, "Ta on Hf": {"energy_in_the_laboratory_eV": 604, "eV_Å²": {"r²SCAN": 1020.0, "ZBL": 1280.0}}}}, {"energy_eV": 1000, "area_Å²": {"r²SCAN": 2.07, "LDA": 2.07, "PBE0": 2.07, "ωB97M-V": 2.07, "ZBL": 2.5, "Kr–C": 2.16, "Molière": 2.46}, "formulas'_errors_in_%_of_r²SCAN's_area": {"ZBL": 20.4, "Kr–C": 4.0, "Molière": 18.7}, "nuclear_stopping": {"Hf on Ta": {"energy_in_the_laboratory_eV": 1986, "eV_Å²": {"r²SCAN": 2060.0, "ZBL": 2480.0}}, "Ta on Hf": {"energy_in_the_laboratory_eV": 2014, "eV_Å²": {"r²SCAN": 2090.0, "ZBL": 2510.0}}}}, {"energy_eV": 3000, "area_Å²": {"r²SCAN": 1.24, "LDA": 1.24, "PBE0": 1.24, "ωB97M-V": 1.24, "ZBL": 1.44, "Kr–C": 1.26, "Molière": 1.49}, "formulas'_errors_in_%_of_r²SCAN's_area": {"ZBL": 16.4, "Kr–C": 2.1, "Molière": 20.2}, "nuclear_stopping": {"Hf on Ta": {"energy_in_the_laboratory_eV": 5959, "eV_Å²": {"r²SCAN": 3690.0, "ZBL": 4300.0}}, "Ta on Hf": {"energy_in_the_laboratory_eV": 6041, "eV_Å²": {"r²SCAN": 3740.0, "ZBL": 4360.0}}}}]}, "electronic_states": {"about": "In r²SCAN. The screening is the energy as a share of the bare nuclei's repulsion. The spin is the excess of electrons with one spin over those with the other, or 2S. Where S² is well over S(S + 1), the determinant mixes several spin states, and its spin needn't be the true ground state's. Other methods' spins are given where their lowest configuration's differs. A dipole is positive if the second atom's end is. The next configuration's energy is over the lowest's, and is given only where one that was run lies within 1 eV. It has to differ in its numbers of σ, π, δ or φ electrons, or of doubly filled orbitals.", "values": [{"distance_Å": 0.4, "screening": 0.0528, "electrons": "48 σ, 60 π, 28 δ, 9 φ", "spin": 1, "S²": 0.76, "highest_filled_level_eV": -2.57, "dipole_D": -0.29, "next_configuration_eV": 0.16, "starts_tried": 22}, {"distance_Å": 0.45, "screening": 0.0413, "electrons": "49 σ, 60 π, 28 δ, 8 φ", "spin": 5, "S²": 8.76, "highest_filled_level_eV": -3.58, "dipole_D": 0.3, "spin_in_other_methods": {"Hartree–Fock": 3}, "next_configuration_eV": 0.67, "starts_tried": 23}, {"distance_Å": 0.5, "screening": 0.0324, "electrons": "49 σ, 60 π, 28 δ, 8 φ", "spin": 1, "S²": 0.75, "highest_filled_level_eV": -1.91, "dipole_D": -0.4, "next_configuration_eV": 0.38, "starts_tried": 11}, {"distance_Å": 0.6, "screening": 0.0198, "electrons": "49 σ, 60 π, 28 δ, 8 φ", "spin": 1, "S²": 0.76, "highest_filled_level_eV": -5.27, "dipole_D": 0.04, "starts_tried": 9}, {"distance_Å": 0.7, "screening": 0.0123, "electrons": "49 σ, 60 π, 28 δ, 8 φ", "spin": 1, "S²": 0.75, "highest_filled_level_eV": -5.63, "dipole_D": 0.08, "starts_tried": 7}, {"distance_Å": 0.8, "screening": 0.00791, "electrons": "49 σ, 60 π, 28 δ, 8 φ", "spin": 1, "S²": 0.75, "highest_filled_level_eV": -5.74, "dipole_D": 0.1, "next_configuration_eV": 0.6, "starts_tried": 6}, {"distance_Å": 0.9, "screening": 0.00514, "electrons": "50 σ, 59 π, 28 δ, 8 φ", "spin": 1, "S²": 0.75, "highest_filled_level_eV": -4.68, "dipole_D": 0.05, "starts_tried": 6}, {"distance_Å": 1.0, "screening": 0.00336, "electrons": "50 σ, 59 π, 28 δ, 8 φ", "spin": 1, "S²": 0.75, "highest_filled_level_eV": -4.22, "dipole_D": 0.09, "starts_tried": 11}, {"distance_Å": 1.1, "screening": 0.00222, "electrons": "50 σ, 59 π, 28 δ, 8 φ", "spin": 1, "S²": 0.75, "highest_filled_level_eV": -4.0, "dipole_D": 0.09, "starts_tried": 12}, {"distance_Å": 1.2, "screening": 0.00148, "electrons": "50 σ, 59 π, 28 δ, 8 φ", "spin": 1, "S²": 0.76, "highest_filled_level_eV": -3.95, "dipole_D": 0.03, "next_configuration_eV": 0.66, "starts_tried": 45}, {"distance_Å": 1.3, "screening": 0.000972, "electrons": "50 σ, 60 π, 27 δ, 8 φ", "spin": 1, "S²": 0.75, "highest_filled_level_eV": -3.92, "dipole_D": -0.03, "next_configuration_eV": 0.23, "starts_tried": 54}, {"distance_Å": 1.4, "screening": 0.00062, "electrons": "50 σ, 60 π, 27 δ, 8 φ", "spin": 1, "S²": 0.75, "highest_filled_level_eV": -3.41, "dipole_D": -0.19, "next_configuration_eV": 0.93, "starts_tried": 47}, {"distance_Å": 1.5, "screening": 0.00038, "electrons": "50 σ, 60 π, 27 δ, 8 φ", "spin": 1, "S²": 0.76, "highest_filled_level_eV": -2.94, "dipole_D": -0.37, "spin_in_other_methods": {"Hartree–Fock": 3}, "next_configuration_eV": 0.7, "starts_tried": 46}, {"distance_Å": 1.6, "screening": 0.000219, "electrons": "50 σ, 60 π, 27 δ, 8 φ", "spin": 1, "S²": 0.76, "highest_filled_level_eV": -2.66, "dipole_D": -0.56, "spin_in_other_methods": {"Hartree–Fock": 3}, "next_configuration_eV": 0.0, "starts_tried": 53}, {"distance_Å": 1.8, "screening": 2.67e-05, "electrons": "51 σ, 60 π, 26 δ, 8 φ", "spin": 1, "S²": 1.76, "highest_filled_level_eV": -3.66, "dipole_D": -0.8, "spin_in_other_methods": {"LDA": 3, "PBE0": 3, "ωB97M-V": 3, "Hartree–Fock": 3}, "next_configuration_eV": 0.45, "starts_tried": 48}, {"distance_Å": 2.0, "screening": -4.94e-05, "electrons": "51 σ, 60 π, 26 δ, 8 φ", "spin": 3, "S²": 3.82, "highest_filled_level_eV": -3.23, "dipole_D": -0.65, "next_configuration_eV": 0.02, "starts_tried": 51}, {"distance_Å": 2.2, "screening": -8.83e-05, "electrons": "52 σ, 60 π, 25 δ, 8 φ", "spin": 3, "S²": 3.79, "highest_filled_level_eV": -3.93, "dipole_D": -0.44, "next_configuration_eV": 0.43, "starts_tried": 58}]}, "convergence_with_the_basis": [{"distance_Å": 0.6, "r²SCAN_eV": {"double_zeta": 2515.5, "triple_zeta": 2496.6, "quadruple_zeta": 2491.3}, "triple_over_quadruple_in_%": 0.2}, {"distance_Å": 1.0, "r²SCAN_eV": {"double_zeta": 260.5, "triple_zeta": 254.6, "quadruple_zeta": 251.7}, "triple_over_quadruple_in_%": 1.1}, {"distance_Å": 1.4, "r²SCAN_eV": {"double_zeta": 33.92, "triple_zeta": 33.52, "quadruple_zeta": 32.73}, "triple_over_quadruple_in_%": 2.4}, {"distance_Å": 1.8, "r²SCAN_eV": {"double_zeta": 1.27, "triple_zeta": 1.123, "quadruple_zeta": 1.005}, "triple_over_quadruple_in_%": 11.8}], "against_VASP": {"about": "How close VASP's PAW files can come. These are other runs than those above: r²SCAN without spin and with Fermi smearing of 0.3 eV, for the pair and its atoms, so that both codes treat spin and occupations alike. The values are free energies. VASP had its PBE-made files, a cubic box of 11 Å and the stated cutoff. Its error is against PySCF with all electrons, and includes those of its frozen cores, its overlapping spheres, its cutoff and its box, and that of PySCF's basis. The box's reached 3.5% in tests with Cs, at 3 eV. VASP's error is given as a percentage only where the all-electron repulsion is over 3 eV. A null is a run that didn't converge or finish, as VASP's may not where its spheres overlap far.", "values": [{"distance_Å": 1.2, "all_electrons_eV": 91.62, "VASP_eV": {"Hf and Ta at 400 eV": 3.378, "Hf_pv and Ta_pv at 400 eV": 88.89, "Hf_sv_GW and Ta_sv_GW at 900 eV": 101.7}, "error_in_%": {"Hf and Ta at 400 eV": -96.3, "Hf_pv and Ta_pv at 400 eV": -3.0, "Hf_sv_GW and Ta_sv_GW at 900 eV": 11.0}}, {"distance_Å": 1.3, "all_electrons_eV": 55.01, "VASP_eV": {"Hf and Ta at 400 eV": -1.313, "Hf_pv and Ta_pv at 400 eV": 56.29, "Hf_sv_GW and Ta_sv_GW at 900 eV": 63.43}, "error_in_%": {"Hf and Ta at 400 eV": -102.4, "Hf_pv and Ta_pv at 400 eV": 2.3, "Hf_sv_GW and Ta_sv_GW at 900 eV": 15.3}}, {"distance_Å": 1.4, "all_electrons_eV": 32.1, "VASP_eV": {"Hf and Ta at 400 eV": -3.967, "Hf_pv and Ta_pv at 400 eV": 33.57, "Hf_sv_GW and Ta_sv_GW at 900 eV": 37.64}, "error_in_%": {"Hf and Ta at 400 eV": -112.4, "Hf_pv and Ta_pv at 400 eV": 4.6, "Hf_sv_GW and Ta_sv_GW at 900 eV": 17.2}}, {"distance_Å": 1.5, "all_electrons_eV": 17.74, "VASP_eV": {"Hf and Ta at 400 eV": -5.267, "Hf_pv and Ta_pv at 400 eV": 18.47, "Hf_sv_GW and Ta_sv_GW at 900 eV": 20.96}, "error_in_%": {"Hf and Ta at 400 eV": -129.7, "Hf_pv and Ta_pv at 400 eV": 4.1, "Hf_sv_GW and Ta_sv_GW at 900 eV": 18.1}}, {"distance_Å": 1.6, "all_electrons_eV": 8.805, "VASP_eV": {"Hf and Ta at 400 eV": -5.751, "Hf_pv and Ta_pv at 400 eV": 8.961, "Hf_sv_GW and Ta_sv_GW at 900 eV": 10.56}, "error_in_%": {"Hf and Ta at 400 eV": -165.3, "Hf_pv and Ta_pv at 400 eV": 1.8, "Hf_sv_GW and Ta_sv_GW at 900 eV": 19.9}}, {"distance_Å": 1.8, "all_electrons_eV": -0.089, "VASP_eV": {"Hf and Ta at 400 eV": -5.669, "Hf_pv and Ta_pv at 400 eV": -0.257, "Hf_sv_GW and Ta_sv_GW at 900 eV": 0.328}}, {"distance_Å": 2.0, "all_electrons_eV": -3.367, "VASP_eV": {"Hf and Ta at 400 eV": -5.356, "Hf_pv and Ta_pv at 400 eV": -3.451, "Hf_sv_GW and Ta_sv_GW at 900 eV": -3.348}}, {"distance_Å": 2.2, "all_electrons_eV": -4.323, "VASP_eV": {"Hf and Ta at 400 eV": -4.985, "Hf_pv and Ta_pv at 400 eV": -4.337, "Hf_sv_GW and Ta_sv_GW at 900 eV": -4.363}}, {"distance_Å": 2.4, "all_electrons_eV": -4.277, "VASP_eV": {"Hf and Ta at 400 eV": -4.463, "Hf_pv and Ta_pv at 400 eV": -4.254, "Hf_sv_GW and Ta_sv_GW at 900 eV": -4.287}}]}, "notes_on_the_results": {"doubts": ["It has no MP2 or CCSD(T), since these atoms' levels have no common gap under which to freeze their cores and leave few enough electrons."]}, "run_times": ["a free atom's levels in PySCF, in r²SCAN and then Hartree–Fock, to choose its frozen core, 2 runs (1 atoms): 20 to 37 s each on 16 vCPUs (AMD EPYC).", "all-electron runs of a free atom in PySCF: a search of its configurations in r²SCAN, and then LDA, PBE0, ωB97M-V, Hartree–Fock, 2 runs (1 atoms): 311 to 513 s each on 16 vCPUs (AMD EPYC).", "all-electron runs of the pair at each distance in PySCF: a search of its configurations in r²SCAN, and then LDA, PBE0, ωB97M-V, Hartree–Fock (2 atoms): 29,074 s on 32 vCPUs (AMD EPYC).", "a search of the pair's configurations, in all-electron Hartree–Fock in PySCF (2 atoms): 15,633 s on 32 vCPUs (AMD EPYC).", "all-electron runs of a free atom in PySCF, from each high-spin filling of its s and d orbitals: r²SCAN, LDA, PBE0, ωB97M-V, Hartree–Fock, 2 runs (1 atoms): 191 to 257 s each on 16 vCPUs (AMD EPYC, Intel Xeon).", "a wider search of the pair's configurations, in all-electron r²SCAN in PySCF (2 atoms): 4,501 s on 32 vCPUs (AMD EPYC).", "all-electron r²SCAN single points without spin in PySCF, of the pair and its atoms (2 atoms): 836 s on 16 vCPUs (Intel Xeon)."]}